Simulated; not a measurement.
{"formula": "TeSe4", "space_group": "Cc", "property": "electronic permittivity and Born charges", "method": {"name": "HSE06 perturbation theory, with the ions held, on the structure from r²SCAN+rVV10", "program": "dft", "known_error": "In our tests of HSE06 on 19 crystals without moments, the electronic permittivity was typically 2% from the measured one, and at worst 35% too low."}, "notes": ["Those differ slightly, which adds to the error of any difference between the runs, and can by itself fail a check.", "The indices and the reflectance, at normal incidence, hold well below the gap and above the vibrations, and the polarisability is by Clausius and Mossotti's relation. A single permittivity is a mean over directions, and the single index and the reflectance follow from the mean electronic permittivity. The principal indices are listed lowest first, and the birefringence is their spread.", "Tensors have x along a and y in the plane of a and b, and a Born tensor is that of the atom at its site's listed position, with a row for each direction of the field. An element's sites are numbered in the structure's order.", "The structure's stability wasn't tested in HSE06.", "The values leave out spin–orbit coupling.", "The remaining notes are on the crystal's structure and ground state.", "Without spin–orbit coupling, a narrow gap in r²SCAN+rVV10 of a compound of Sb, Te, Hg or Tl can be too wide as well as too narrow."], "caution": "Some of these results are doubtful; see the notes after them.", "values": {"electronic_permittivity": 9.59, "refractive_index": 3.1, "principal_refractive_indices": [2.611, 3.06, 3.548], "birefringence": 0.937, "reflectance_below_the_gap": 0.262, "electronic_polarisability_Å3_per_formula_unit": 28.5, "electronic_permittivity_tensor": [[7.92, 0, -2.27], [0, 9.36, 0], [-2.27, 0, 11.5]], "born_charges_e": [{"site": "Te", "mean": 3.02, "tensor": [[0.69, 0.25, -1.14], [0.79, 3.78, 2.91], [-1.2, 2.57, 4.59]]}, {"site": "Se1", "mean": -1.48, "tensor": [[0.09, -0.66, 0.53], [-0.14, -1.65, 1.73], [0.37, 1.31, -2.87]]}, {"site": "Se2", "mean": 0.32, "tensor": [[0.59, 0.47, 0.63], [0.07, 0.17, 0.78], [0.66, 0.81, 0.2]]}, {"site": "Se3", "mean": -0.15, "tensor": [[-0.22, 0.68, -0.6], [0.95, -0.73, -0.06], [0.2, -0.45, 0.48]]}, {"site": "Se4", "mean": -1.71, "tensor": [[-1.15, -0.23, 0.58], [-0.85, -1.57, -0.6], [-0.03, -1.28, -2.4]]}]}, "structure": {"cell": {"a": 14.878, "b": 4.822, "c": 10.174, "beta": 118.16}, "sites": [["Te", "4a", 0, 0.2116, 0], ["Se", "4a", 0.0762, 0.4433, 0.7494], ["Se", "4a", 0.1505, 0.1501, 0.6499], ["Se", "4a", 0.3561, 0.4734, 0.5494], ["Se", "4a", 0.3942, 0.305, 0.7836]], "relaxed_in": "r²SCAN+rVV10", "starting_structure": "a calculated one from the Alexandria database"}, "ground_state": {"method": "r²SCAN+rVV10", "program": "dft", "energy_above_hull_meV_per_atom": 117, "magnetic_order": "none"}, "notes_on_the_results": {"notes": ["The field's first k-mesh was too coarse, so HSE06's response is from a finer one.", "Light that passes straight through the layers has indices of 3.060 and 3.545, which differ by 0.486.", "Where the gap without exact exchange is narrow or closed, as it is here, HSE06's electronic permittivity can be far off."]}, "run_times": {"this_property": ["HSE06 single point (10 atoms, 30 k-points): 32 s on 16 vCPUs (AMD EPYC).", "HSE06 DFPT permittivity and Born charges with their ground state (10 atoms, 30 k-points): 21 min on 32 vCPUs (AMD EPYC).", "r²SCAN DFPT permittivity and Born charges with their ground state (10 atoms, 30 k-points): 1.8 min on 16 vCPUs (AMD EPYC).", "r²SCAN DFPT permittivity and Born charges with their ground state (10 atoms, 81 k-points, 375-point k-mesh for the density and further k-points of its own for the field's response): 10 s on one H100 GPU.", "HSE06 DFPT permittivity and Born charges with their ground state (10 atoms, 108 k-points, further k-points of its own for the field's response): 7.1 min on 32 vCPUs (AMD EPYC).", "Together these used 15 vCPU-hours and 10 s of an H100."]}}